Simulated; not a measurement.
{"formula": "BaMn2O(PO4)2", "space_group": "C2", "property": "surface energy and band edges", "of": {"face": "(1 1 2)", "terminations": ["O, with BaO at 0.18 Å, MnOP (out of MnO3P) at 0.70 Å and O at 1.17 Å beneath it as cut", "2 O (out of MnO3P), with Mn at 0.77 Å beneath it as cut"]}, "method": {"name": "r²SCAN+U (U = 1.7 eV on Mn) on a slab", "program": "dft"}, "notes": ["The cut isn't flat, but goes round some atoms.", "The cut breaks 14.3 Ba–O (2.74 to 3.30 Å) and 3.2 Mn–O (1.96 to 2.17 Å) bonds per nm², for the two new faces together.", "The slab's two sides differ, so its energy and stress are their means, and any pair of numbers is in the order of the terminations.", "With a U, the d or f electrons at a face may have several states, and no other was sought.", "The slab is bare and stoichiometric. A learned potential (PET-OMat) chose its cut.", "The remaining notes are on the crystal's structure and ground state.", "In our tests on oxides, the gap in r²SCAN with a U missed measured ones by 0.5 eV on average, and was about as often too wide as too narrow.", "r²SCAN+U can choose the wrong magnetic order, or give one to a crystal that really has none."], "caution": "Some of these results are doubtful; see the notes after them.", "structure": {"cell": {"a": 8.942, "b": 4.941, "c": 8.478, "beta": 94.84}, "sites": [["Ba", "2a", 0, 0, 0], ["Mn", "4c", 0.1456, 0.4986, 0.6187], ["P", "4c", 0.1659, 0.4821, 0.2549], ["O", "2b", 0, 0.6779, 0.5], ["O", "4c", 0.0061, 0.4435, 0.7853], ["O", "4c", 0.2126, 0.3465, 0.4185], ["O", "4c", 0.2009, 0.787, 0.2568], ["O", "4c", 0.2527, 0.8309, 0.8671]], "relaxed_in": "r²SCAN+U (U = 1.7 eV on Mn)", "starting_structure": "a calculated one from the Materials Project", "slab": {"atoms": 84, "thickness_A": 17.8, "surface_cell": {"a": 5.11, "b": 12.38, "gamma": 94.4}}}, "values": {"mean_surface_energy_J_per_m2": null, "ionisation_energy_eV": null, "electron_affinity_eV": null}, "ground_state": {"method": "r²SCAN+U", "program": "dft", "energy_above_hull_meV_per_atom": 30, "magnetic_order": "ferromagnetic", "kind_of_order_is_decided_in_this_method": false}, "notes_on_the_results": {"notes": ["As cut, the slab seems to have an electric field inside, from a polar cut or from charge that passes between its sides, and it wasn't relaxed. Another termination of this face needn't have one. Such a field tilts a slab's levels, and makes its energy depend on its thickness. So its figures are unreliable, and none is given as a value.", "The remaining notes are on the crystal's structure and ground state.", "The magnetic order is undecided, since the lowest states are too close to rank with confidence."], "on_the_method": {"known_error": "None applies, since it gives no value."}}, "run_times": {"this_property": ["The learned potential PET-OMat, first guess at the structure, which DFT may not use (14 atoms): 12 s on 4 vCPUs (AMD EPYC).", "The learned potential PET-OMat, screening and relaxations of candidate slabs, 4 runs (at most 96 atoms): from 98 s (1 face) to 8.7 min (14 faces) on 16 vCPUs, summing to 18 min.", "r²SCAN+U relaxation in a fixed cell, 7 runs (spin-polarised): from 23 s (14 atoms, 80 k-points, 6 steps) to 3.8 min (84 atoms, 4 k-points, cell with vacuum, 8 steps) on 16 vCPUs (AMD EPYC), summing to 12 min.", "r²SCAN+U single point, 4 runs (14 atoms, spin-polarised): from 35 s (80 k-points) to 46 s (72 k-points) on 4 vCPUs (AMD EPYC), summing to 2.7 min.", "r²SCAN+U single point, 16 runs (spin-polarised): from 25 s (14 atoms, 162 k-points) to 23 min (84 atoms, 55 k-points, cell with vacuum) on 16 vCPUs (AMD EPYC), summing to 64 min.", "r²SCAN+U single point with band energies (84 atoms, 18 k-points, bands at 22 k-points, spin-polarised, cell with vacuum): 5.1 min on 16 vCPUs (AMD EPYC).", "r²SCAN+U single point with band energies (14 atoms, 50 k-points, bands at 1 k-point, spin-polarised): 18 s on 4 vCPUs (AMD EPYC).", "HSE06 single point with band energies (14 atoms, 50 k-points, bands at 4 k-points, spin-polarised): 40 s on 16 vCPUs (AMD EPYC).", "HSE06 single point, unfinished (56 atoms, 8 k-points, spin-polarised, cell with vacuum): 13 h on 16 vCPUs (AMD EPYC).", "Together these used 227 vCPU-hours.", "These runs were for 6 cuts of its faces together."]}}